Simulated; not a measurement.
{"formula": "Cu3Ge", "space_group": "Pmmn", "property": "dilute substitutional solute", "of": {"solute": "Ca"}, "method": {"name": "r²SCAN supercell, relaxed in a fixed cell and corrected for its strain", "program": "dft", "known_error": "In pure non-magnetic metals, plain r²SCAN missed 22 measured heats of solution by 0.13 eV on average and up to 0.5, 32 changes of volume by 0.6 Å³ and up to 3.8, with transition metals' the worst, and 18 bindings with a vacancy by 0.07 eV and up to 0.2, and all three heats at saturation were 0.3 to 0.7 eV too high; no compound was checked."}, "notes": ["One atom of Ca took the place of one of Cu or Ge in a supercell of 64 atoms that repeats every 9.9 Å, and the atoms were relaxed in the fixed cell. Each of three unlike sites was calculated.", "No site between the atoms was calculated. Each relaxation kept its starting symmetry, so a lower form with less would have been missed. Zero-point motion and the entropy of vibrations are left out.", "An element's sites are numbered in the order in which the structure lists them."], "caution": "Some of these results are doubtful; see the notes after them.", "structure": {"origin_choice": 2, "cell": {"a": 4.173, "b": 5.237, "c": 4.527}, "sites": [["Cu", "2a", 0.25, 0.25, 0.1648], ["Cu", "4e", 0.25, 0.0014, 0.6638], ["Ge", "2b", 0.25, 0.75, 0.1755]], "relaxed_in": "r²SCAN", "starting_structure": "a calculated one from the Materials Project"}, "values": {"replaces": "Cu", "site": ["Cu", "2a", 0.25, 0.25, 0.1648], "heat_of_solution_from_its_element_eV": 0.57, "chemical_potential_of_the_replaced_atom_for_that_heat_from_its_element_eV": 0.0, "heat_of_solution_at_saturation_eV": 2.68, "change_of_volume_Å3_per_solute_atom": 18.2}, "ground_state": {"method": "r²SCAN", "program": "dft", "energy_above_hull_meV_per_atom": 15, "magnetic_order": "none"}, "notes_on_the_results": {"notes": ["Its heat of solution on Cu1 is 0.57 eV, counted from fcc Ca (space group Fm-3m). That is for the growth of the host that favours the solute most, with a chemical potential, counted from the element at 0 K, of 0.00 eV for Cu, in equilibrium with elemental Ge. It would be 0.73 eV on Cu2 and 0.91 eV on Ge, in the growth that favours each. At saturation the heat on Cu1 is 2.68 eV, with chemical potentials, counted from the elements at 0 K, of −2.11 eV for Ca and 0.00 eV for Cu, in equilibrium with elemental Cu and solid CaCu₉Ge₄ (structure by analogy). The higher that is, the less dissolves.", "Relaxing moves the nearest atoms: 8 Cu by 0.18 Å outwards on average; 4 Ge by 0.16 Å outwards on average. By the cell's stress and the host's bulk modulus, each atom of Ca would swell the crystal by 18.2 Å³, or 147% of a mean atom's volume. For the fixed cell's strain, 0.12 eV has been taken off its energy there. For so large a misfit, larger cells changed the heats by up to 0.2 eV in our tests. No moment was put on the solute."]}, "run_times": {"this_property": ["Choice of a supercell: 2 s on 16 vCPUs (Intel Xeon).", "r²SCAN single point, 9 runs: from 9 s (8 atoms, 1,728 k-points) to 4.6 min (64 atoms, 6×6×6 k-mesh) on 16 vCPUs (AMD EPYC), summing to 19 min.", "r²SCAN relaxation in a fixed cell, 6 runs (64 atoms, 3×3×3 k-mesh): from 71 s (4 steps) to 1.8 min (5 steps) on 16 vCPUs (AMD EPYC), summing to 8.3 min.", "Together these used 7.4 vCPU-hours.", "Its runs, timed or not, include those on the perfect crystal, but not any shared ones behind its elements' energies and its competing phases."]}}